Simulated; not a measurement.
{"formula": "RbVO(P2O7)", "space_group": "P2_1/c", "property": "point defect", "of": {"defect": "Cl on O's site", "site": ["O", "4e", 0.0356, 0.0229, 0.8981]}, "method": {"name": "r²SCAN supercell at one k-point, searched from several starting structures in PBEsol, corrected for its size, and set against HSE06's band edges", "program": "VASP 6.6.1, with our DFT code for the band edges and the permittivity, and pydefect 0.10.1 for the correction"}, "notes": ["Only the nearest neighbours are listed, so longer bonds may be left out.", "The remaining notes are on the crystal's structure and ground state.", "In our tests on thirteen oxides of pentavalent V, the gap in r²SCAN was from 13% narrower than the measured one to 30% wider, and more often wider."], "caution": "Some of these results are doubtful; see the notes after them.", "structure": {"cell": {"a": 4.694, "b": 9.078, "c": 16.617, "beta": 91.62}, "sites": [["Rb", "4e", 0.1487, 0.1654, 0.4187], ["V", "4e", 0.1033, 0.0851, 0.1656], ["P", "4e", 0.3515, 0.0879, 0.7416], ["P", "4e", 0.4077, 0.7043, 0.9002], ["O", "4e", 0.0356, 0.0229, 0.8981], ["O", "4e", 0.0958, -0.0185, 0.7415], ["O", "4e", 0.1615, 0.739, 0.3459], ["O", "4e", 0.2846, 0.253, 0.2554], ["O", "4e", 0.3501, 0.1825, 0.0922], ["O", "4e", 0.3201, 0.6427, 0.9781], ["O", "4e", 0.4141, 0.5335, 0.7003], ["O", "4e", 0.4647, 0.0686, 0.6516]], "relaxed_in": "r²SCAN", "starting_structure": "a measured one from the Crystallography Open Database"}, "values": {"stable_charges": null, "transition_levels": null, "formation_energy_with_fermi_level_at_valence_band_top_eV": null, "formation_energy_with_fermi_level_in_mid_gap_eV": null}, "ground_state": {"method": "r²SCAN", "program": "our DFT code", "energy_above_hull_meV_per_atom": 0, "magnetic_order": "none"}, "notes_on_the_results": {"notes": ["Charges from +1 to −1 were calculated, in a supercell of 96 atoms whose images lie 9.4 Å apart. There, at one mean-value k-point, away from Γ, VASP relaxed eleven defect structures with PBEsol, and then, with r²SCAN, the best at each charge that the defect held. A relaxation stops, often at its first step in the second functional, once it is predicted to gain under 4 meV more in the first or 8 meV in the second, and that gain is counted. One that runs out of steps may have up to 50 meV left. The size correction (after Kumagai and Oba) uses a static permittivity of 5.5 to 11.6 by axis. Of three sites it is on the one that is lowest at a charge of +1, by 0.95 and 1.32 eV in PBEsol. Its other charges were started only there, and on another site its levels may differ. Of the eight sites that O has, only three were calculated.", "The band edges are HSE06's, by our DFT code, 3.5 eV apart. Aligned by the mean electrostatic potential, HSE06's valence-band top lies 0.79 eV below r²SCAN's, and its conduction-band bottom 0.54 eV above r²SCAN's, whose gap is 2.16 eV with the supercell's settings. Unless it is said below, a deep level stays put while those edges move, so its depth changes by that edge's shift.", "The defect's levels aren't settled, since at a charge of 0 and −1 a run didn't finish or didn't settle.", "The study goes on without counting those runs of the defect, so none of the numbers below is settled. That leaves no calculated state at a charge of −1, though one there may be stable. It may lie far lower, so any formation energy below may be far too high, and any charge beyond those that were calculated is a guess. As the Fermi level rises through the gap, the defect's charge goes from +1 to 0. (+1/0) lies 1.71 eV above the valence-band top and 1.78 eV below the conduction-band bottom. A missing state could only deepen the donor level.", "At a charge of +1, it has 1 V at 2.20 Å and 1 Rb at 3.05 Å, where O had 1 V at 1.57 Å and 1 Rb at 2.90 Å, and lies 0.5 Å off the site. At a charge of 0, with one unpaired electron and 87% of the atoms' spin on one V, it has 1 V at 2.27 Å and 1 Rb at 3.00 Å, where O had 1 V at 1.57 Å and 1 Rb at 2.90 Å, and lies 0.6 Å off the site.", "Formation energy, not settled: 0.73 eV with the Fermi level in mid-gap (−0.98 eV at the valence-band top and 0.73 eV at the conduction-band bottom), under the conditions of growth that favour the defect most, with chemical potentials, counted from the elements at 0 K, of −1.20 eV for Cl and −1.38 eV for O, in equilibrium with Cl₂ gas at 1000 K and 1 bar and solid RbVP₂O₇ from the Materials Project. Where the energy is below zero, the defect would form until it had moved the Fermi level.", "At a charge of +1 the defect can capture an electron from the conduction-band bottom, which frees 1.78 eV. Its luminescence isn't settled, since its levels aren't, so these numbers are only for information. The atoms then move, by 2.6 amu^½ Å in mass-weighted distance, and give 0.69 eV to phonons, so the emission peaks at 1.09 eV. Of that relaxation, 0.28 eV is the correction for the cell's size, mostly for the ions' polarisation beyond it. The motion and its forces are only those within the cell. By the forces that set off that motion, the phonons' mean energy is 87 meV, and so the Huang–Rhys factor is 7.9. That makes the band 0.58 eV wide at half its height in the cold, and 0.60 eV at 300 K. The two states' parabolas cross 0.43 eV up, which is the classical barrier to capture without light. Any error in HSE06's gap passes into these energies.", "At a charge of 0 at least one starting structure didn't settle, or rearranged the whole cell, and is left out.", "The remaining notes are on the crystal's structure and ground state.", "Learned potentials relaxed some other structures of this formula and put them higher, and DFT didn't calculate them, so one may still be lower."], "on_the_method": {"known_error": "Twenty donors' levels were 0.15 eV from measured ones on average, but the seven deeper than 0.1 eV were 0.4 off and the worst 1.4; formation energies were 0.5 eV off for Schottky and Frenkel pairs, nearly all in halides, and a like calculation of neutral oxygen vacancies was 0.8 eV off."}}, "run_times": {"this_property": ["Our DFT code, r²SCAN single point (48 atoms, 16 k-points): 8 s on 16 vCPUs (AMD EPYC).", "Our DFT code, HSE06 single point (48 atoms, 20 k-points): 4.3 min on 32 vCPUs (Intel Xeon).", "Our DFT code, r²SCAN single point with band energies (48 atoms, 30 k-points, bands at 4 k-points): 14 s on 16 vCPUs (AMD EPYC).", "Our DFT code, r²SCAN DFPT Γ-point phonons, permittivity and Born charges with their ground state (48 atoms, 30 k-points, further k-points of its own for the field's response): 4.4 min on 16 vCPUs (AMD EPYC).", "pydefect, finite-size charge corrections, 11 runs: 2 to 3 s each on 4 vCPUs (AMD EPYC), summing to 25 s.", "Its runs, timed or not, include those on the perfect crystal, and any on an element, but not those behind its hull of competing phases."]}}